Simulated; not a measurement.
{"formula": "ZnTiN2", "space_group": "I-42d", "property": "band gap", "method": {"name": "HSE06, without phonons or spin–orbit coupling, but for the values that name the coupling", "program": "dft", "known_error": "In our tests on 150 semiconductors to which it gave 1 to 4 eV, HSE06 missed the measured gap by 0.3 eV on average, and was up to about 1 eV too narrow in ionic ones."}, "notes": ["HSE06's band edges were sought on its k-mesh, at points where the ground state's bands lie at or near their edges, and where its own levels pointed to a narrower gap. So a place that symmetry doesn't fix is usually taken from those bands, and is only rough.", "Coordinates of k are in the reciprocal axes of the conventional cell."], "values": {"band_gap_eV": 2.74, "gap_type": "indirect", "valence_top_at": "near k = (0.35, 0.35, 0)", "conduction_bottom_at": "Γ", "least_direct_gap_eV": 3.69, "least_direct_gap_at": "near k = (0.21, 0, 0)", "band_gap_with_spin_orbit_eV": 2.73}, "structure": {"cell": {"a": 4.576, "c": 9.133}, "sites": [["Zn", "4a", 0, 0, 0], ["Ti", "4b", 0, 0, 0.5], ["N", "8d", 0.2726, 0.25, 0.125]], "relaxed_in": "r²SCAN", "starting_structure": "a calculated one from the Alexandria database"}, "ground_state": {"method": "r²SCAN", "program": "dft", "energy_above_hull_meV_per_atom": 11, "band_gap_eV": 1.99, "magnetic_order": "none"}, "notes_on_the_results": {"notes": ["The gap with spin–orbit coupling is HSE06's, less the 0.01 eV that the coupling takes from the gap in r²SCAN on this structure.", "The remaining notes are on the crystal's structure and ground state.", "The crystal lies 11 meV per atom above another structure of this formula, one from the Materials Project in space group Pna2_1."]}, "run_times": {"this_property": ["HSE06 single point with band energies (8 atoms, 5×5×5 k-mesh, bands at 3 k-points): 77 s on 16 vCPUs (Intel Xeon).", "r²SCAN+SOC single point with band energies (8 atoms, 5×5×5 k-mesh, with a search for the band edges): 29 s on 16 vCPUs (Intel Xeon).", "Together these used 28 vCPU-minutes.", "Of these, the runs added for a study of the band edges with spin–orbit coupling used 7.7 vCPU-minutes."]}}